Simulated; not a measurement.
{"formula": "ZnZrN2", "space_group": "P3m1", "property": "Pockels effect", "method": {"name": "r²SCAN perturbation theory for χ⁽²⁾, the Raman tensors, the Born charges and the vibrations at Γ, in a clamped cell at 0 K and at low optical frequency", "program": "The DFT code, with our own scripts for combining those by Veithen, Gonze and Ghosez's formula", "known_error": "In our tests on ten bulk crystals with gaps over 1.5 eV in r²SCAN, a main entry was typically 16% from the measured one and 0.6 to 1.3 times it, but three or four times off against films of AlN and GaN, and other entries were rougher."}, "notes": ["r is in Voigt's notation, with x along a and z along c. Symmetry gives the entries that aren't listed, and all change sign in the inverted crystal.", "Each largest value is over all polarisations of the light and directions of the field. The field's sense, which isn't given, is the one that makes r positive, and its parts' signs follow that.", "A field E changes the refractive index n by −n³rE/2.", "The remaining notes are on the crystal's structure and ground state.", "The gap in r²SCAN is typically 20 to 30% too narrow, by our tests."], "structure": {"cell": {"a": 3.279, "c": 5.275}, "sites": [["Zn", "1a", 0, 0, 0], ["Zr", "1b", "1/3", "2/3", 0.448], ["N", "1a", 0, 0, 0.6332], ["N", "1c", "2/3", "1/3", 0.1899]], "relaxed_in": "r²SCAN", "starting_structure": "a calculated one from the Materials Project"}, "values": {"largest_r_pm_per_V": 3.2, "largest_n3r_pm_per_V": 74.4, "largest_n3r_over_the_permittivity_along_the_field_pm_per_V": 2.19, "of_the_largest_r": {"light_polarised": "at θ = 62° from z and φ = −30° from x", "field": "at θ = 81° from z and φ = 150° from x", "electrons_part_pm_per_V": 0.23, "ions_part_pm_per_V": 2.98, "clamped_permittivity_along_the_field": 47.2, "vibrations_that_give_most": [{"frequency_cm-1": 271, "part_pm_per_V": 2.4, "kinetic_energy": "86% on N"}, {"frequency_cm-1": 100, "part_pm_per_V": 0.45, "kinetic_energy": "59% on Zn and 39% on Zr"}]}, "of_the_largest_n3r_over_the_permittivity": {"light_polarised": "at θ = 76° from z and φ = −30° from x", "field": "at θ = 25° from z and φ = 150° from x", "refractive_index": 2.89, "r_pm_per_V": 1.83, "electrons_part_pm_per_V": 0.48, "ions_part_pm_per_V": 1.35, "clamped_permittivity_along_the_field": 20.2, "vibrations_that_give_most": [{"frequency_cm-1": 271, "part_pm_per_V": 0.91, "kinetic_energy": "86% on N"}, {"frequency_cm-1": 432, "part_pm_per_V": 0.48, "kinetic_energy": "85% on N and 13% on Zr"}]}, "r_pm_per_V": {"r22": 2.23, "r51": 1.73, "r13": -0.72, "r33": 0.41}, "electrons_parts_pm_per_V": {"r22": 0.62, "r51": -0.39, "r13": -0.32, "r33": -0.79}, "ions_parts_pm_per_V": {"r22": 1.61, "r51": 2.12, "r13": -0.4, "r33": 1.2}, "refractive_indices_for_light_polarised": {"across c": 2.911, "along c": 2.623}}, "ground_state": {"method": "r²SCAN", "program": "dft", "energy_above_hull_meV_per_atom": 0, "magnetic_order": "none"}, "notes_on_the_results": {"notes": ["The electrons' response keeps r²SCAN's own gap, which is about 2.5 eV on its k-mesh, though a mesh can miss the band edges. The cell is clamped, as above its acoustic resonances, so the part that a piezoelectric strain adds is left out.", "The product n³r is largest for about the same light and field as r."]}, "run_times": {"this_property": ["r²SCAN DFPT Raman tensors and χ⁽²⁾ with their ground state (4 atoms, 75 k-points, 1,568-point k-mesh for the field's response in a reduced basis): 6.4 min on 16 vCPUs (AMD EPYC).", "r²SCAN DFPT Γ-point phonons, permittivity and Born charges with their ground state (4 atoms, 240 k-points, 960-point k-mesh for the field's response in a reduced basis): 3.8 min on 4 vCPUs (AMD EPYC).", "Together these used 2.0 vCPU-hours."]}}